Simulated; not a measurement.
{"formula": "AcTh2GeN5", "space_group": "I4/mcm", "property": "orbital make-up of the electronic states", "method": {"name": "r²SCAN, with Löwdin's projections of the states", "program": "our DFT code", "known_error": "In our tests on 61 crystals, our DFT code and VASP agreed within 0.05 eV on a centre and 1 point on a share nine times in ten, but another choice of orbitals often changes a share by 10 to 60% of itself, and typically moves a centre by 0.1 eV, or by 0.3 for an early metal's d and 0.7 for a metal's p."}, "notes": ["Our DFT code projects the states on free atoms' orbitals, made orthogonal by Löwdin's method, and our own script averages over energy, so counts and shares are approximate.", "A shell's centre is the mean energy of the middle 80% of its filled states, over all its element's atoms, and its marks are the means around their 10% and 90% points. Its count includes its share of the bonds, so a formally empty shell has one too.", "What a shell has below the lowest energy that is counted, as in the 2s bands of N, O and F, is left out, so its count can be short.", "Energies are from the valence-band top, and states are counted down to −12 eV, or −17 for Ge 4s. A shell may have gaps between its marks, so its centre is a mean and needn't be a level. Weight in a distant band can pull a mark far out, and the centre too.", "The shares of the highest filled and the lowest empty state are means over any states that are degenerate with them. Those within 0.3 eV can differ, since a flatter band nearby can outweigh that state.", "In reality the 5f states of Th are much changed by spin–orbit coupling and by correlation, which are left out, so their figures are only a rough guide.", "The rest of the states lies in shells that aren't named, such as most elements' outer s, or in no orbital, as between the atoms. Most metals' empty p shells aren't projected on, so their neighbours' counts and shares take in part of that weight.", "The d shells of Ac and Th are wide enough to take in part of the neighbours' states, so their weight in the filled states can be too high.", "The f shell of Ac is empty in the free atom, so its count is mixed in from other states, and its weight in the filled states depends much on the projection.", "The f shell of Th is empty in the free atom, so its count is mixed in from other states, and its weight in the filled states depends much on the projection.", "These states are calculated without spin–orbit coupling, which would split Th 5f and Th 6d.", "The remaining notes are on the crystal's structure and ground state.", "The gap in r²SCAN is typically 20 to 30% too narrow, by our tests."], "values": {"filled_shells": {"Ac 6d": {"electrons_per_atom": 1.2, "centre_eV": -2.49, "lower_mark_eV": -4.8, "upper_mark_eV": -0.9}, "Ac 5f": {"electrons_per_atom": 0.4, "centre_eV": -2.05, "lower_mark_eV": -5.5, "upper_mark_eV": -0.6}, "Th 6d": {"electrons_per_atom": 1.7, "centre_eV": -2.84, "lower_mark_eV": -5.6, "upper_mark_eV": -1.2}, "Th 5f": {"electrons_per_atom": 0.7, "centre_eV": -1.71, "lower_mark_eV": -4.2, "upper_mark_eV": -0.4}, "Ge 4s": {"electrons_per_atom": 0.8, "centre_eV": -9.87, "lower_mark_eV": -15.5, "upper_mark_eV": -6.3}, "Ge 4p": {"electrons_per_atom": 1.1, "centre_eV": -4.0, "lower_mark_eV": -4.7, "upper_mark_eV": -2.6}, "N 2p": {"electrons_per_atom": 4.0, "centre_eV": -2.15, "lower_mark_eV": -4.5, "upper_mark_eV": -0.6}}, "shares_within_0.3_eV_of_the_valence_band_top_percent": {"N 2p": 76, "Th 5f": 11, "Th 6d": 5, "Ac 5f": 2, "the rest": 6}, "shares_within_0.3_eV_of_the_conduction_band_bottom_percent": {"Th 6d": 46, "Th 5f": 27, "N 2p": 9, "Ac 6d": 7, "Ac 5f": 4, "Ge 4p": 2, "the rest": 5}, "shares_of_the_highest_filled_state_percent": {"N 2p": 78, "Th 5f": 12, "Th 6d": 3, "Ac 5f": 1, "the rest": 6}, "shares_of_the_lowest_empty_state_percent": {"Th 6d": 60, "Th 5f": 25, "Ac 6d": 7, "N 2p": 3, "Ac 5f": 2, "the rest": 3}}, "structure": {"cell": {"a": 6.885, "c": 11.481}, "sites": [["Ac", "4a", 0, 0, 0.25], ["Th", "8h", 0.1827, 0.6827, 0], ["Ge", "4b", 0, 0.5, 0.25], ["N", "4c", 0, 0, 0], ["N", "16l", 0.1436, 0.6436, 0.3581]], "relaxed_in": "r²SCAN", "starting_structure": "a calculated one from the Alexandria database"}, "ground_state": {"method": "r²SCAN", "program": "our DFT code", "energy_above_hull_meV_per_atom": 0, "magnetic_order": "none"}, "notes_on_the_results": {"notes": ["r²SCAN puts the empty f levels of Ac and Th too low, so their share of the lowest empty states can be too high."]}, "run_times": {"this_property": ["Our DFT code, r²SCAN single point with density of states (18 atoms, 5×5×5 k-mesh, 10×10×10 k-mesh for the density of states): 34 s on 16 vCPUs (Intel Xeon)."]}}